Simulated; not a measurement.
{"formula": "ScIrPdGa", "space_group": "I-4m2", "property": "orbital make-up of the electronic states", "method": {"name": "r²SCAN, with Löwdin's projections of the states", "program": "our DFT code", "known_error": "In our tests on 61 crystals, our DFT code and VASP agreed within 0.05 eV on a centre and 1 point on a share nine times in ten, but another choice of orbitals often changes a share by 10 to 60% of itself, and typically moves a centre by 0.1 eV, or by 0.3 for an early metal's d and 0.7 for a metal's p."}, "notes": ["Our DFT code projects the states on free atoms' orbitals, made orthogonal by Löwdin's method, and our own script averages over energy, so counts and shares are approximate.", "A shell's centre is the mean energy of the middle 80% of its filled states, over all its element's atoms, and its marks are the means around their 10% and 90% points. Its count includes its share of the bonds, so a formally empty shell has one too.", "Energies are from the Fermi level, and states are counted down to −12 eV, or −17 for Sc 3d, Ga 4s and Ga 4p. A shell may have gaps between its marks, so its centre is a mean and needn't be a level. Weight in a distant band can pull a mark far out, and the centre too.", "Densities of states are of both spins, and are converged to about 5%, except beside narrow peaks and in dips. Those at the Fermi level are averaged over about 0.1 eV, so beside a steep edge they take in its tail.", "The rest of the states lies in shells that aren't named, such as most elements' outer s, or in no orbital, as between the atoms. Most metals' empty p shells aren't projected on, so their neighbours' counts and shares take in part of that weight.", "The d shell of Sc is wide enough to take in part of the neighbours' states, so its weight in the filled states and at the Fermi level can be too high.", "These states are calculated without spin–orbit coupling, which would split Ir 5d."], "structure": {"cell": {"a": 4.188, "c": 7.033}, "sites": [["Sc", "2a", 0, 0, 0], ["Ir", "2c", 0, 0.5, 0.25], ["Pd", "2d", 0, 0.5, 0.75], ["Ga", "2b", 0, 0, 0.5]], "relaxed_in": "r²SCAN", "starting_structure": "a calculated one from the Alexandria database"}, "values": {"filled_shells": {"Sc 3d": {"electrons_per_atom": 1.8, "centre_eV": -2.97, "lower_mark_eV": -6.1, "upper_mark_eV": -0.6}, "Ir 5d": {"electrons_per_atom": 8.1, "centre_eV": -2.84, "lower_mark_eV": -4.9, "upper_mark_eV": -1.5}, "Pd 4d": {"electrons_per_atom": 9.2, "centre_eV": -3.87, "lower_mark_eV": -5.2, "upper_mark_eV": -2.1}, "Ga 4s": {"electrons_per_atom": 1.2, "centre_eV": -7.28, "lower_mark_eV": -8.9, "upper_mark_eV": -1.9}, "Ga 4p": {"electrons_per_atom": 2.4, "centre_eV": -3.79, "lower_mark_eV": -6.0, "upper_mark_eV": -0.8}}, "states_at_the_fermi_level_per_eV_per_atom": 0.25, "mean_states_per_eV_per_atom_in_ranges_from_the_fermi_level": {"−1.5 to 0 eV": 0.37, "−0.3 to 0 eV": 0.25, "0 to 0.3 eV": 0.31, "0 to 1.5 eV": 0.49}, "shares_at_the_fermi_level_percent": {"Sc 3d": 32, "Ga 4p": 25, "Ir 5d": 18, "Pd 4d": 10, "Ga 4s": 2, "the rest": 12}, "states_at_the_fermi_level_per_eV_per_atom_of_its_element": {"Sc 3d": 0.33, "Ir 5d": 0.18, "Pd 4d": 0.11, "Ga 4s": 0.025, "Ga 4p": 0.25}}, "ground_state": {"method": "r²SCAN", "program": "our DFT code", "energy_above_hull_meV_per_atom": 21, "magnetic_order": "none"}, "notes_on_the_results": {"notes": ["Within 1.5 eV of the Fermi level the density of states, per eV and atom and averaged over about 0.1 eV, is highest (0.67) at +0.95 eV. It stays above half of that from +0.18 to +1.38 eV. Within 1.5 eV of the Fermi level it is lowest (0.19) at the upper end of that range."]}, "run_times": {"this_property": ["Our DFT code, r²SCAN single point with density of states (4 atoms, 10×10×10 k-mesh, 19×19×19 k-mesh for the density of states): 35 s on 4 vCPUs (AMD EPYC)."]}}